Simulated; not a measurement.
{"formula": "MgCoRuSn", "space_group": "F-43m", "property": "plasma frequency and Fermi velocity", "method": {"name": "r²SCAN", "program": "The DFT code and BoltzTraP2 26.3.1", "known_error": "In our tests on 28 metals, its plasma frequencies missed the measured ones by 13% in the median and were mostly too high, most of all in the magnets Fe and FeSn, at 1.7 and 2.6 times the measured."}, "notes": ["BoltzTraP2 interpolated the bands from 169 irreducible k-points. The sums over the Fermi surface are at 300 K, without spin–orbit coupling, averaged over magnetic domains. The plasma frequency is Drude's, unscreened. All electrons are taken to have one mean free path λ, which isn't calculated. Correlations that make electrons heavier are left out.", "These are the figures of the magnetic order that is given, and can change much with that order.", "The remaining notes are on the crystal's structure and ground state.", "r²SCAN puts the magnetic metals Cr, Fe and Co too low in energy beside many of their compounds, so one that has been made can seem unstable, most of all where that element is among its competing phases.", "r²SCAN can give a metal moments that are too large, or that the real one lacks, and can choose the wrong order."], "values": {"plasma_frequency_eV": 4.3, "rms_fermi_velocity_1e5_m_per_s": 6.11, "resistivity_times_mean_free_path_1e-16_ohm_m2": 16.4}, "structure": {"cell": {"a": 6.22}, "sites": [["Mg", "4a", 0, 0, 0], ["Co", "4c", 0.25, 0.25, 0.25], ["Ru", "4d", 0.75, 0.75, 0.75], ["Sn", "4b", 0.5, 0.5, 0.5]], "relaxed_in": "r²SCAN", "starting_structure": "a calculated one from the Open Quantum Materials Database"}, "ground_state": {"method": "r²SCAN", "program": "dft", "energy_above_hull_meV_per_atom": 94, "magnetic_order": "antiferromagnetic"}, "notes_on_the_results": {"notes": ["On their own k-mesh, these sums have 0.29 states per eV and atom at the Fermi level."]}, "run_times": {"this_property": ["r²SCAN single point with band energies, 3 runs (8 atoms, 864 k-points, spin-polarised): from 20 s (bands at 88 k-points) to 33 s (bands at 320 k-points) on 16 vCPUs (AMD EPYC), summing to 84 s.", "BoltzTraP2, band interpolation and Boltzmann transport, 2 runs (8 atoms, 8 bands): 6 s (88 irreducible k-points) and 6 s (169 irreducible k-points) on 4 vCPUs (Intel Xeon).", "Together these used 23 vCPU-minutes."]}}